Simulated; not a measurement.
{"formula": "NbSe2", "space_group": "P-6m2", "property": "magnetic moments under pressure", "method": {"name": "r²SCAN+rVV10, from cells of slightly less and more volume with the shape and atoms relaxed, at 0 K", "program": "dft", "known_error": "In our tests of r²SCAN on three strongly magnetic metals, the net moment's fall with pressure was within 12% of the measured one in two of them, but three times too small in YFe₂, and in 29 crystals whose d ln m/d ln V was 1 or more, another meta-GGA found no magnetic order in half, and typically differed by a factor of two in the rest."}, "notes": ["Its molecules, chains or layers are only weakly bound to one another, so the modulus, and any slope per GPa, is rough.", "The remaining notes are on the crystal's structure and ground state.", "A crystal with this formula and space group has been made, but this one began from another, predicted structure, and needn't have the same arrangement of atoms.", "r²SCAN+rVV10 can give a metal moments that are too large, or that the real one lacks, and can choose the wrong order."], "caution": "Some of these results are doubtful; see the notes after them.", "structure": {"cell": {"a": 3.47, "c": 7.037}, "sites": [["Nb", "1a", 0, 0, 0], ["Se", "2h", "1/3", "2/3", 0.2373]], "relaxed_in": "r²SCAN+rVV10", "starting_structure": "a calculated one from the Alexandria database"}, "values": {"log_moment_slope_with_log_volume": 1.17, "hydrostatic_bulk_modulus_GPa": 26.2}, "measured": ["Measured on NbSe2 (P63/mmc): bulk modulus 41 GPa."], "ground_state": {"method": "r²SCAN+rVV10", "program": "dft", "energy_above_hull_meV_per_atom": 30, "magnetic_order": "ferromagnetic", "kind_of_order_is_decided_in_this_method": false}, "notes_on_the_results": {"notes": ["With 2% less and more volume (steps of 0.02 in ln V), and the shape and atoms relaxed, in the same magnetic order, the pressure changes by +0.60 and −0.45 GPa, which is a bulk modulus of 26.2 GPa. Each 1% of volume changes a by 0.13% and c by 0.75%.", "The integral of the spin density's size, which is 0.33 μB per atom, changes by −2.16% when squeezed and by +2.50% when stretched, so d ln m/d ln V is 1.17. The net moment changes by −0.015 and +0.018 μB per formula unit.", "In this method a strain lowers the structure's energy, so it is mechanically unstable, and these results are for it with its symmetry kept.", "The remaining notes are on the crystal's structure and ground state.", "The crystal lies 30 meV per atom above another structure of this formula, a measured one (COD 1539310) in space group P6_3/mmc.", "The magnetic order is undecided, since the lowest states are too close to rank with confidence."]}, "run_times": {"this_property": ["r²SCAN+rVV10 relaxation in a fixed cell, 7 runs (3 atoms, 3,610 k-points, spin-polarised): from 10 s (1 step) to 19 s (3 steps) on 16 vCPUs, summing to 94 s."]}}